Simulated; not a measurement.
{"formula": "HgBrCl", "space_group": "P2_1/m", "property": "spin–orbit splittings at the band edges", "method": {"name": "r²SCAN with spin–orbit coupling", "program": "dft", "known_error": "In our tests on 11 semiconductors with no atom heavier than tellurium, r²SCAN's split-off energies were typically 5% under the measured ones (in Carrier and Wei, arXiv:cond-mat/0403409), while its gaps are usually too narrow, and its spin splittings have had only one test against measurement (Sakano et al., arXiv:1205.3005)."}, "notes": ["The bands, and so the gap, were made self-consistent with spin–orbit coupling, with no atom moved.", "The crystal has an inversion, which with time reversal keeps every level twofold, so no band's spins are split.", "Coordinates of k are in the reciprocal axes of the conventional cell.", "The remaining notes are on the crystal's structure and ground state.", "In a crystal of molecules, the gap in r²SCAN+rVV10 was typically 35 to 45% narrower than by G₀W₀ in our tests."], "values": {"r²SCAN_gap_without_the_coupling_eV": 2.63, "r²SCAN_gap_with_the_coupling_eV": 2.57, "valence_top_at": "zone-boundary point k = (0, 0, 0.5)", "conduction_bottom_at": "Γ", "valence_spin_splitting_meV": 0, "valence_spin_splitting_coefficient_α_eV_Å": 0, "conduction_spin_splitting_meV": 0, "conduction_spin_splitting_coefficient_α_eV_Å": 0}, "structure": {"cell": {"a": 6.159, "b": 4.412, "c": 6.662, "beta": 99.36}, "sites": [["Hg", "2e", 0.0066, 0.25, 0.2492], ["Br", "2e", 0.2697, 0.25, 0.5745], ["Cl", "2e", 0.7554, 0.25, 0.9369]], "relaxed_in": "r²SCAN+rVV10", "starting_structure": "a calculated one from the Open Quantum Materials Database"}, "ground_state": {"method": "r²SCAN+rVV10", "program": "dft", "energy_above_hull_meV_per_atom": 6, "magnetic_order": "none"}, "notes_on_the_results": {"notes": ["Without the coupling, neither edge is a threefold level that lies clear of the other bands, so no split-off energy is given."]}, "run_times": {"this_property": ["r²SCAN single point, 2 runs (6 atoms): 9 s (54 k-points) and 15 s (210 k-points) on 4 vCPUs (Intel Xeon).", "r²SCAN single point with band energies, 2 runs (6 atoms, 54 k-points): 11 s (bands at 20 k-points) and 17 s (bands at 128 k-points) on 4 vCPUs (Intel Xeon).", "r²SCAN+SOC single point with band energies (6 atoms, 54 k-points, with a search for the band edges over many further k-points): 8 s on 16 vCPUs (Intel Xeon).", "Together these used 5.6 vCPU-minutes."]}}